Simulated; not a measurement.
{"formula": "Sr2MgAg3In4", "space_group": "P-4m2", "property": "electric field gradients and quadrupole couplings", "method": {"name": "r²SCAN", "program": "dft", "known_error": "In our tests on 74 crystals, 83 quadrupole couplings of various elements lay typically 10% from the measured ones, and within 25% four times in five, though small ones can be far off."}, "notes": ["The gradients are for atoms at rest. Vzz is the tensor's principal value of largest size. A coupling is the size of eQVzz/h, for the isotope's tabulated quadrupole moment Q (Stone, IAEA, INDC(NDS)-0833, 2021). A site's number counts its element's sites in the structure's order.", "Spin–orbit coupling is left out, which can move the gradients at and beside In. In our tests it moved some heavy elements' by next to nothing, and Bi's in Bi₂Se₃ by over half."], "caution": "Some of these results are doubtful; see the notes after them.", "structure": {"cell": {"a": 4.588, "c": 12.286}, "sites": [["Sr", "2g", 0, 0.5, 0.2563], ["Mg", "1a", 0, 0, 0], ["Ag", "1b", 0.5, 0.5, 0], ["Ag", "2g", 0, 0.5, 0.636], ["In", "1c", 0.5, 0.5, 0.5], ["In", "1d", 0, 0, 0.5], ["In", "2g", 0, 0.5, 0.859]], "relaxed_in": "r²SCAN", "starting_structure": "a calculated one from the Alexandria database"}, "values": {"sites": {"Sr": {"Vzz_1e21_V_per_m2": 2.72, "asymmetry": 0.18, "isotope": "87Sr", "quadrupole_coupling_size_MHz": 20.0, "highest_NQR_line_MHz": 3.33}, "Mg": {"Vzz_1e21_V_per_m2": -0.64, "asymmetry": 0.0, "isotope": "25Mg", "quadrupole_coupling_size_MHz": 3.06, "highest_NQR_line_MHz": 0.919}, "Ag1": {"Vzz_1e21_V_per_m2": -1.71, "asymmetry": 0.0}, "Ag2": {"Vzz_1e21_V_per_m2": -2.55, "asymmetry": 0.19}, "In1": {"Vzz_1e21_V_per_m2": -4.49, "asymmetry": 0.0, "Vzz_axis": "along c", "isotope": "115In", "quadrupole_coupling_size_MHz": 83.8, "highest_NQR_line_MHz": 14.0}, "In2": {"Vzz_1e21_V_per_m2": -4.84, "asymmetry": 0.0, "Vzz_axis": "along c", "isotope": "115In", "quadrupole_coupling_size_MHz": 90.4, "highest_NQR_line_MHz": 15.1}, "In3": {"Vzz_1e21_V_per_m2": 3.9, "asymmetry": 0.84, "Vzz_axis": "at right angles to c", "isotope": "115In", "quadrupole_coupling_size_MHz": 72.8, "highest_NQR_line_MHz": 11.4}}}, "ground_state": {"method": "r²SCAN", "program": "dft", "energy_above_hull_meV_per_atom": 83, "magnetic_order": "none"}, "notes_on_the_results": {"notes": ["By Löwdin's projections, In1's p orbital along the axis of Vzz holds 0.87 electrons, and the two across it 0.71 each on average; In2's p orbital along the axis of Vzz holds 0.87 electrons, and the two across it 0.71 each on average; In3's p orbital along the axis of Vzz holds 0.87 electrons, and the two across it 0.95 each on average. These counts move charge from anions to cations, so they compare only between sites with like neighbours, and to about 0.03 electron. In our tests an imbalance of under 0.2 electron followed the gradient poorly.", "At Sr, Mg, Ag1 and Ag2, a coarser mesh of k-points may change the gradient by up to a quarter, or by 0.04 × 10²¹ V/m² where it is small.", "Where the asymmetry is near 1, Vzz's sign and axis say little."]}, "run_times": {"this_property": ["r²SCAN single point with electric field gradients, 2 runs (10 atoms): 15 s (726 k-points) and 25 s (1,568 k-points) on 16 vCPUs (AMD EPYC).", "r²SCAN single point (10 atoms, 324 k-points): 29 s on 4 vCPUs (AMD EPYC).", "Together these used 13 vCPU-minutes."]}}